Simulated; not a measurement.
{"material": "Im-3m V(110) on Cmc2₁ MoP₂(010)", "family": "joints between two conductors", "design": {"substrate": "MoP2", "film": "V", "fit": 1}, "method": "One abrupt interface between two stoichiometric slabs in vacuum, at 0 K, with the film strained to the substrate. Indices are on the axes of each space group's standard setting. Each crystal was relaxed beforehand in r²SCAN+rVV10 in VASP. The learned potential PET-MAD ranked its faces and endings, and with D3 chose the arrangement, and but for magnetic metals and some other magnets set the film's thinning and inner displacements and each slab's far face, which DFT holds as they are. r²SCAN+rVV10 in our DFT code (PAW, 480 eV, dipole correction) relaxed up to 6 Å on each side of the interface, and the same atoms of each slab alone, for up to three pairs of endings. The values are those of the pair with the highest work of separation less the cost of its two cuts, which is the potential's less what the bare slabs gain in DFT.", "check_against_measurements": {"summary": "The works were compared with published values for 30 pairs. The 6 pairs of solid elements, whose values rest on estimated surface energies, were 0.27 J/m² off (root mean square), but the 24 of a metal on a carbide, nitride or boride, mostly measured as liquid drops and then raised by 28% (the median by which the solid metals' calculated surface energies exceed their liquids' measured surface tensions), were 1.3 J/m² too high on average, and their differences hardly beat predicting none (1.15 against 1.26 J/m²). The work functions of 41 faces, nearly all of elements, were 0.31 eV off, and 0.11 eV too low on average. Works between other compounds, and the distance, are unchecked. About a fifth of the library was added after this comparison: most of its magnets, ordered alloys and semimetals, every crystal of over 24 atoms, and those with Pr, Nd or a noble gas.", "properties": {"work of separation": {"bar": "missed, with an error in a change of 1.18 J/m², against a bar of 0.45 and 1.44 for predicting no change", "least_change_taken_as_resolved": "1.45 J/m²"}, "contact potential": {"bar": "missed, with an error in a change of 0.41 eV, against a bar of 0.30 and 0.82 for predicting no change", "least_change_taken_as_resolved": "0.45 eV"}}}, "warnings": ["V is taken to have no magnetic order, and so has no spin here, whether or not r²SCAN would give it a moment.", "Nothing tests how far the two crystals would react in time, or whether this interface could be grown. Other faces, endings or oxygen contents can give very different values."], "substrate": {"formula": "MoP2", "space_group": "Cmc2_1", "lattice_lengths_A": [3.156, 11.183, 4.99], "face": "(010)", "cells_in_the_ending": 1, "outer_planes_before_relaxing": "P, MoP at 1.3 Å", "on_the_relaxed_bare_face": "each element's outermost atom lies at a depth of 0.0 Å for P and 1.3 Å for Mo", "bare_work_function_eV": 4.92}, "film": {"formula": "V", "space_group": "Im-3m", "lattice_lengths_A": [2.979, 2.979, 2.979], "face": "(110)", "cells_in_the_ending": 1, "outer_planes_before_relaxing": "V, V at 2.1 Å", "note": "The lattice lengths are the unstrained crystal's, and the bare levels the strained film's.", "bare_work_function_eV": 4.92}, "fit": "10 cells of V(110) on 4 of MoP₂(010), with [001] along [10-1], in 63.0 Å² and 132 atoms; the film is strained by +3.5% and −3.0% in the plane and −0.4% along its normal", "values": {"work_of_separation_J_per_m2": 3.86, "shortest_distance_across_A": 2.22, "contact_potential_eV": 0.01}, "standard_errors": {}, "definitions": {"work_of_separation_J_per_m2": "The energy to part the interface into two relaxed slabs, with the film still strained.", "shortest_distance_across_A": "The shortest distance between an atom of the substrate and one of the film.", "contact_potential_eV": "The film's work function less the substrate's, on the bare faces that join."}, "search": ["the learned potential PET-MAD, with D3's dispersion, relaxed 32 placings, and has a work of separation of 4.36 J/m² for this one", "MoP₂ ends, before relaxing and in one cell of its face, in P, MoP at 1.3 Å"], "other_endings": [], "bonding": "shortest distance across 2.22 Å (V–P, the film's atom first); contacts within 1.17 times their covalent radii and 0.7 Å of both atoms' shortest: V–P 25.4 per nm² at 2.22–2.93 Å, V–Mo 1.6 per nm² at 3.31 Å", "structure": {"cell_A": [[3.156, 4.99, 0.0], [-9.467, 4.99, 0.0], [0.0, 0.0, 40.96]], "symbols": "P Mo P P Mo P P Mo P P Mo P P Mo P P Mo P P Mo P P Mo P P Mo P P Mo P P Mo P P Mo P P Mo P P Mo P P Mo P P Mo P P Mo P P Mo P P Mo P P Mo P P Mo P P Mo P P Mo P P Mo P V V V V V V V V V V V V V V V V V V V V V V V V V V V V V V V V V V V V V V V V V V V V V V V V V V V V V V V V V V V V", "substrate_atoms": 72, "positions_from_the_learned_potential_A": [[-4.74, 8.58, 6.74], [-6.31, 9.96, 8.09], [-4.74, 6.9, 8.14], [-7.89, 4.4, 9.82], [-6.32, 7.48, 10.05], [-4.74, 6.0, 11.26], [-6.31, 8.47, 12.35], [-7.89, 4.99, 13.55], [-6.31, 6.89, 13.82], [-6.31, 4.4, 15.37], [-4.73, 7.48, 15.64], [-6.31, 5.97, 16.84], [-4.72, 8.49, 17.91], [0.01, 0.02, 19.12], [-4.71, 6.87, 19.33], [-7.88, 4.35, 20.93], [-3.19, 7.49, 21.15], [-4.86, 6.05, 22.22], [-4.74, 3.59, 6.74], [-6.31, 4.97, 8.09], [-1.58, 6.9, 8.14], [-4.74, 4.4, 9.82], [-3.16, 7.48, 10.05], [-1.58, 6.0, 11.26], [-6.31, 3.48, 12.35], [-4.73, 4.99, 13.55], [-3.16, 6.89, 13.82], [-3.16, 4.4, 15.37], [-1.58, 7.48, 15.64], [-3.16, 5.97, 16.84], [-4.74, 3.46, 17.94], [-6.3, 4.98, 19.12], [-1.58, 6.86, 19.4], [-4.75, 4.29, 20.98], [-3.2, 2.45, 21.25], [-1.82, 5.87, 22.33], [1.57, 3.59, 6.74], [-0.0, 4.97, 8.09], [-7.89, 6.9, 8.14], [1.57, 4.4, 9.82], [-0.0, 2.49, 10.05], [-7.9, 6.0, 11.26], [0.0, 3.48, 12.35], [1.58, 4.99, 13.55], [0.0, 1.9, 13.82], [-6.31, 9.39, 15.37], [-7.89, 7.48, 15.64], [0.0, 0.98, 16.84], [1.57, 3.52, 17.9], [-0.0, 5.0, 19.15], [-7.88, 6.89, 19.3], [1.61, 4.37, 20.97], [-6.3, 7.54, 21.05], [-7.8, 6.1, 22.21], [-1.58, 3.59, 6.74], [-3.16, 4.97, 8.09], [-1.58, 1.91, 8.14], [-1.58, 4.4, 9.82], [-3.16, 2.49, 10.05], [-1.58, 1.01, 11.26], [-3.16, 3.48, 12.35], [-1.58, 4.99, 13.55], [-3.16, 1.9, 13.82], [-0.0, 4.4, 15.37], [-1.58, 2.49, 15.64], [0.0, 5.97, 16.84], [-1.59, 3.48, 17.93], [-3.17, 4.95, 19.14], [-1.6, 1.9, 19.4], [-1.61, 4.26, 20.96], [0.06, 2.54, 21.08], [-1.39, 1.06, 22.3], [-3.04, 7.96, 34.22], [-3.84, 6.72, 32.26], [-3.05, 7.97, 30.14], [-3.86, 6.75, 28.05], [-3.07, 8.04, 25.95], [-3.62, 6.72, 23.96], [-0.2, 0.48, 34.22], [2.16, 4.22, 32.26], [-0.21, 0.49, 30.14], [2.19, 4.2, 28.01], [-0.23, 0.4, 25.91], [2.07, 4.06, 23.64], [-7.15, 5.47, 34.22], [-7.94, 4.22, 32.26], [-7.15, 5.48, 30.14], [-7.95, 4.23, 28.0], [-7.2, 5.43, 25.87], [-4.81, 9.07, 23.58], [-4.62, 5.47, 34.22], [-5.41, 4.22, 32.26], [-4.63, 5.48, 30.14], [-5.45, 4.26, 28.05], [-4.64, 5.51, 25.94], [-5.35, 4.22, 23.74], [-3.68, 2.97, 34.22], [-1.31, 6.72, 32.26], [-3.68, 2.98, 30.14], [-1.33, 6.74, 28.11], [-3.67, 3.09, 26.12], [-1.17, 6.89, 24.18], [-1.15, 2.97, 34.22], [-1.94, 1.73, 32.26], [-1.16, 2.98, 30.14], [-1.93, 1.72, 28.08], [-1.11, 3.01, 26.06], [-2.11, 1.89, 24.24], [1.37, 2.97, 34.22], [0.58, 1.73, 32.26], [1.37, 2.98, 30.14], [0.6, 1.71, 28.03], [1.39, 2.91, 25.88], [0.31, 1.68, 23.92], [-5.57, 7.96, 34.22], [-6.36, 6.72, 32.26], [-5.57, 7.97, 30.14], [-6.37, 6.72, 28.02], [-5.57, 7.95, 25.85], [-6.36, 6.63, 23.89], [-2.1, 5.47, 34.22], [-2.89, 4.22, 32.26], [-2.1, 5.48, 30.14], [-2.89, 4.26, 28.1], [-2.08, 5.5, 26.06], [-2.83, 4.29, 23.95], [0.43, 5.47, 34.22], [-0.36, 4.22, 32.26], [0.42, 5.48, 30.14], [-0.34, 4.21, 28.06], [0.43, 5.42, 26.02], [-0.36, 4.25, 23.83]], "relaxed_positions_A": [[-4.74, 8.58, 6.74], [-6.31, 9.96, 8.09], [-4.74, 6.9, 8.14], [-7.89, 4.4, 9.82], [-6.32, 7.48, 10.05], [-4.74, 6.0, 11.26], [-6.31, 8.47, 12.35], [-7.89, 4.99, 13.55], [-6.31, 6.89, 13.82], [-6.31, 4.4, 15.37], [-4.73, 7.48, 15.64], [-6.31, 5.97, 16.84], [-4.73, 8.5, 17.92], [0.01, 0.02, 19.14], [-4.71, 6.89, 19.34], [-7.88, 4.36, 20.97], [-3.18, 7.49, 21.17], [-4.83, 6.04, 22.27], [-4.74, 3.59, 6.74], [-6.31, 4.97, 8.09], [-1.58, 6.9, 8.14], [-4.74, 4.4, 9.82], [-3.16, 7.48, 10.05], [-1.58, 6.0, 11.26], [-6.31, 3.48, 12.35], [-4.73, 4.99, 13.55], [-3.16, 6.89, 13.82], [-3.16, 4.4, 15.37], [-1.58, 7.48, 15.64], [-3.16, 5.97, 16.84], [-4.74, 3.48, 17.94], [-6.31, 4.99, 19.14], [-1.57, 6.88, 19.4], [-4.74, 4.32, 21.0], [-3.18, 2.46, 21.25], [-1.76, 5.88, 22.36], [1.57, 3.59, 6.74], [-0.0, 4.97, 8.09], [-7.89, 6.9, 8.14], [1.57, 4.4, 9.82], [-0.0, 2.49, 10.05], [-7.9, 6.0, 11.26], [0.0, 3.48, 12.35], [1.58, 4.99, 13.55], [0.0, 1.9, 13.82], [-6.31, 9.39, 15.37], [-7.89, 7.48, 15.64], [0.0, 0.98, 16.84], [1.58, 3.53, 17.91], [-0.0, 5.0, 19.16], [-7.89, 6.91, 19.33], [1.59, 4.36, 20.98], [-6.3, 7.54, 21.08], [-7.8, 6.08, 22.24], [-1.58, 3.59, 6.74], [-3.16, 4.97, 8.09], [-1.58, 1.91, 8.14], [-1.58, 4.4, 9.82], [-3.16, 2.49, 10.05], [-1.58, 1.01, 11.26], [-3.16, 3.48, 12.35], [-1.58, 4.99, 13.55], [-3.16, 1.9, 13.82], [0.0, 4.4, 15.37], [-1.58, 2.49, 15.64], [0.0, 5.97, 16.84], [-1.58, 3.49, 17.94], [-3.17, 4.98, 19.15], [-1.6, 1.92, 19.4], [-1.6, 4.29, 20.97], [0.04, 2.53, 21.13], [-1.42, 1.02, 22.31], [-3.04, 7.95, 34.3], [-3.83, 6.7, 32.34], [-3.04, 7.96, 30.22], [-3.89, 6.74, 28.14], [-3.06, 8.02, 26.05], [-3.61, 6.74, 24.05], [-0.2, 0.46, 34.3], [2.17, 4.21, 32.34], [-0.2, 0.47, 30.22], [2.2, 4.19, 28.09], [-0.23, 0.39, 25.98], [2.05, 4.05, 23.74], [-7.14, 5.45, 34.3], [-7.93, 4.21, 32.34], [-7.14, 5.46, 30.22], [-7.96, 4.22, 28.08], [-7.21, 5.41, 25.95], [-4.8, 9.07, 23.69], [-4.62, 5.45, 34.3], [-5.41, 4.21, 32.34], [-4.62, 5.46, 30.22], [-5.46, 4.24, 28.13], [-4.64, 5.5, 26.05], [-5.34, 4.25, 23.86], [-3.67, 2.96, 34.3], [-1.31, 6.7, 32.34], [-3.67, 2.97, 30.22], [-1.32, 6.72, 28.18], [-3.66, 3.08, 26.19], [-1.17, 6.94, 24.22], [-1.15, 2.96, 34.3], [-1.94, 1.71, 32.34], [-1.15, 2.97, 30.22], [-1.9, 1.71, 28.17], [-1.1, 3.02, 26.12], [-2.06, 1.9, 24.25], [1.38, 2.96, 34.3], [0.59, 1.71, 32.34], [1.38, 2.97, 30.22], [0.62, 1.69, 28.12], [1.39, 2.9, 25.96], [0.35, 1.64, 24.0], [-5.56, 7.95, 34.3], [-6.35, 6.7, 32.34], [-5.57, 7.96, 30.22], [-6.39, 6.71, 28.1], [-5.58, 7.92, 25.93], [-6.36, 6.61, 23.95], [-2.09, 5.45, 34.3], [-2.88, 4.21, 32.34], [-2.1, 5.46, 30.22], [-2.89, 4.25, 28.18], [-2.07, 5.53, 26.14], [-2.82, 4.33, 24.03], [0.43, 5.45, 34.3], [-0.36, 4.21, 32.34], [0.43, 5.46, 30.22], [-0.32, 4.2, 28.14], [0.43, 5.44, 26.1], [-0.38, 4.24, 23.94]], "largest_force_eV_per_A": 0.023}, "run_times": ["structure search with the learned potential PET-MAD and D3 (132 atoms): 234 s on 16 vCPUs (AMD EPYC).", "r²SCAN+rVV10 relaxation of a slab in our DFT code, 3 runs (60 to 132 atoms): 35 to 347 s each on 16 vCPUs (AMD EPYC).", "r²SCAN+rVV10 single point of a slab in our DFT code, 3 runs (60 to 132 atoms): 68 to 321 s each on 16 vCPUs (AMD EPYC)."]}